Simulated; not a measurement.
{"fragment": "H2O", "formula": "H2O", "covered_by": "Si*, 20 in the cell, or 12.6 a nm²", "face": "MnP-type RhSi(011)", "about": "Part of a network of reactions for the thermal atomic layer deposition of RhSi on itself. The slab was cut from the crystal at rev-vdW-DF2's lattice (a = 5.570, b = 3.107, c = 6.393 Å), and is 7.0 Å thick, with its lowest 50% of atoms held and Si outermost. In rev-vdW-DF2 it had the lowest surface energy of 38 endings of 9 low-index faces that aren't polar, each in its smallest cell, at chemical potentials midway between those of the film's equilibria with its two neighbouring solids. In rev-vdW-DF2's tests of this slab with Cl, CO and an adatom, a finer k-mesh than the energies' moved an energy of adsorption by up to 0.02 eV (1.2%), and more held layers by 0.05 eV (3.8%), where the percentages are of those energies' mean size. The film is taken to be this form of the crystal, though it may grow in another, or be amorphous.", "method": "Plane-wave PAW DFT in our DFT code. rev-vdW-DF2 made the structures and vibrations, from starts that learned potentials proposed, and r²SCAN+rVV10, optB88-vdW and RPBE are single points on those structures. optB88-vdW is close kin to rev-vdW-DF2, so their agreement shows little. RPBE has no dispersion, so it binds large fragments too weakly, to the slab and to each other. A star marks what is adsorbed. Energies are electronic, with no zero-point energy unless they say so. PET-MAD ran with D3 dispersion. The slab is Rh48Si48, with its lowest 48 atoms held, in a cell of 1.58 nm² by 25 Å, with a dipole correction. Its k-mesh is 2×2 shifted for structures and 2×2 shifted for energies, which are extrapolated from a Gaussian smearing of 0.2 eV. Each energy had a search for lower electronic states. rev-vdW-DF2's also tested for a magnet, and the other methods have spin only where it found one. In a bond or a structure the slab's atoms are marked (s) and the layer's (l), and z is from the slab's highest atom under the layer alone. Atoms count as bonded within 1.22 times the sum of their covalent radii plus 0.1 Å, and hollows of different stacking aren't told apart. Wavenumbers are with the slab held still, so by the reduced mass the stretch of a bond to one of its atoms is too low, by up to about half where that atom is much the lighter. The layer is held still too, so the stretch of a heavy atom's bond to one of its light atoms can be several times too low. The layer serves as the surface. Its atoms stay near their places in the lowest arrangement found in which all touch the slab, and none of the slab's moves by over about 1.8 Å. Each energy is taken against that layer alone. Whatever the equation names is added to the whole layer. Whether such a layer would form, or last at a process's temperature, isn't tested here.", "the_layer_alone_in_rev-vdW-DF2": {"copies_by_their_bonds": {"Si to 2 Rh and 1 Si": 8, "Si to 1 Rh and 1 Si": 7, "Si to 1 Si": 3, "Si to 2 Rh": 1, "Si to 1 Rh and 2 Si": 1}, "contacts_of_bonding_length_between_copies": {"Si–Si": 27}}, "known_errors": ["Against 9 binding energies of H, O and small molecules on Ru, Rh and Ir, derived from measurements, the mean absolute error was 0.33 eV (29% of the mean size) in rev-vdW-DF2, 0.49 (43%) in r²SCAN+rVV10, 0.33 (29%) in optB88-vdW and 0.29 (25%) in RPBE. In rev-vdW-DF2, all of them were too strong. RPBE's error is mostly that of NH₃ and two alkanes, which it binds too weakly or not at all. In rev-vdW-DF2, 7 differences between them of over 0.2 eV (0.61 on average) were 25% off, and 100% had the right sign. So rev-vdW-DF2 missed our pass mark (0.2 eV and 25%, with differences under 50% off and 85% right in sign). Trends between faces are barely tested. No measured case had a halogen, a precursor or a large ligand, or was on Mo or a compound.", "That check is of clean faces. Among spectators only two values were checked, water's binding among O on Ru and CO's barrier to burning among O on Rh (with 0.44 of a layer, against the measured 0.5), and the mean absolute error was 0.18 eV (20% of the mean size) in rev-vdW-DF2, 0.33 (37%) in r²SCAN+rVV10, 0.18 (21%) in optB88-vdW and 0.27 (30%) in RPBE. These are too few for a pass.", "A lower arrangement may exist. A fragment that is no step's reactant has seldom had such a start.", "Of 161 random states and tops on covered faces, a search twice as long from another seed found one lower by over 0.1 eV for 29 (18%), by 1.12 eV at most, and only a higher one for 25. It found one for 1 of the 2 that had none.", "In 14 random cases with no spin in the narrower cells, VASP's r²SCAN+rVV10 gave the saddles' heights over their two ends within 0.008 eV of this program's on average (1.0% of their mean size), and 0.04 eV at worst."], "search": "The learned potential PET-MAD relaxed 32 starts, and then 16 changes to the lowest. Another learned potential relaxed the lowest again, with more starts. DFT relaxed 3 of the proposed structures.", "reaction": "H2O(g) → H2O*", "its_energy_eV": {"covered": {"rev-vdW-DF2": -0.45, "r²SCAN+rVV10": -0.61, "optB88-vdW": -0.45, "RPBE": 0.04, "range": "0.65 eV, 168% of their mean size (0.16 eV without RPBE)", "signs": "differ, but only by RPBE's"}, "clean": {"rev-vdW-DF2": -0.65, "r²SCAN+rVV10": -0.77, "optB88-vdW": -0.63, "RPBE": -0.27}}, "rise_from_the_clean_face_eV": {"rev-vdW-DF2": 0.2, "r²SCAN+rVV10": 0.16, "optB88-vdW": 0.18, "RPBE": 0.3, "range": "0.14 eV, 67% of their mean size (0.04 eV without RPBE)", "signs": "agree"}, "in_rev-vdW-DF2": {"bonded": "O to 1 Si", "bonded_on_the_clean_face": "O to 1 Si", "bonds_to_the_slab_Å": {"O1–Si(s)": [1.93]}, "own_bonds_Å": {"O1–H2": 1.01, "O1–H3": 1.0}, "bader_charge_e": -0.15, "bader_charges_e": {"O1": -1.27, "H2": 0.56, "H3": 0.57}, "work_function_eV": {"the_layer_alone": 4.66, "with_it": 4.55}, "wavenumbers_cm-1": "150 223 285 348 543 792 1455 2936 3231", "structure_Å": "O1 0.00 0.00 1.83; H2 -0.51 -0.79 2.21; H3 -0.21 0.83 2.33; Si(s) -0.15 0.19 -0.08"}, "doubts": ["Some of these results are doubtful; see the notes after them."], "notes_on_the_results": {"doubts": ["H2O* moves an atom of the slab or the layer by 1.53 Å, so it doesn't simply lie on the face as that was cut."]}, "run_times": ["a search for a fragment's layers with the learned potential PET-MAD (132 atoms): 6,828 s on 16 vCPUs (AMD EPYC).", "anneals by molecular dynamics, and relaxations with a learned potential, and not DFT (116 atoms): 104 s on one shared H100.", "relaxations with a learned potential, and not DFT, 2 runs (116 to 119 atoms): 1 to 15 s each on one shared H100.", "rev-vdW-DF2 relaxation of a slab in our DFT code, 8 runs (116 to 119 atoms): 104 to 849 s each on 16 vCPUs (AMD EPYC, Intel Xeon).", "rev-vdW-DF2 single point on a slab in our DFT code, with a search for lower electronic states, 4 runs (116 to 119 atoms): 42 to 351 s each on 16 vCPUs (AMD EPYC, Intel Xeon).", "a search for a fragment's poses with the learned potential PET-MAD (119 atoms): 292 s on 16 vCPUs (AMD EPYC).", "r²SCAN+rVV10 single point on a slab in our DFT code, with a search for lower electronic states, 2 runs (116 to 119 atoms): 243 to 310 s each on 16 vCPUs (AMD EPYC, Intel Xeon).", "optB88-vdW single point on a slab in our DFT code, with a search for lower electronic states, 2 runs (116 to 119 atoms): 49 to 157 s each on 16 vCPUs (AMD EPYC, Intel Xeon).", "RPBE single point on a slab in our DFT code, with a search for lower electronic states, 2 runs (116 to 119 atoms): 36 to 108 s each on 16 vCPUs (AMD EPYC, Intel Xeon).", "rev-vdW-DF2 force constants of an adsorbate by finite differences in our DFT code (119 atoms): 735 s on 16 vCPUs (Intel Xeon)."]}